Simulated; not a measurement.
{"formula": "V6NiPd", "space_group": "Pm-3", "property": "a calculation that gave no result", "of": {"calculation": "magnetocrystalline anisotropy", "settings": {"functional": "r2SCAN", "self-consistent": false}}, "method": {"name": "magnetocrystalline anisotropy, for the crystal as relaxed in r²SCAN", "program": "dft"}, "notes": ["The remaining notes are on the crystal's structure and ground state.", "r²SCAN can give a metal moments that are too large, or that the real one lacks, and can choose the wrong order."], "structure": {"cell": {"a": 4.723}, "sites": [["V", "6f", 0.2448, 0, 0.5], ["Ni", "1a", 0, 0, 0], ["Pd", "1b", 0.5, 0.5, 0.5]], "relaxed_in": "r²SCAN", "starting_structure": "a calculated one from the Open Quantum Materials Database"}, "ground_state": {"method": "r²SCAN", "program": "dft", "energy_above_hull_meV_per_atom": 15, "magnetic_order": "antiferromagnetic"}, "notes_on_the_results": {"notes": ["The anisotropy is not settled, since the spins' response to spin–orbit coupling comes out unstable. An unstable response may be the method's fault, or the calculated collinear order may be no minimum."]}, "run_times": {"this_calculation": ["r²SCAN single point with force-theorem magnetic anisotropy, stopped by an error, 3 runs (8 atoms, 384 k-points, spin-polarised): 95 s to 2.7 min each on 16 vCPUs (AMD EPYC), summing to 6.3 min."]}}